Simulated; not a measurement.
{"formula": "Hf2RuPdBi2", "space_group": "I-42d", "property": "point defect", "of": {"defect": "Te on Bi's site"}, "method": {"name": "r²SCAN supercell at one k-point, searched from several starting structures in PBEsol, corrected for its size, and set against HSE06's band edges", "program": "VASP 6.6.1, with our DFT code for the band edges and the permittivity, and pydefect 0.10.1 for the correction"}, "notes": ["Only the nearest neighbours are listed, so longer bonds may be left out.", "The remaining notes are on the crystal's structure and ground state.", "Without spin–orbit coupling, the gap in r²SCAN of a compound of Pb, Bi or Po can be far wider than the real one, as it is in PbTe and Bi₂Te₃."], "caution": "Some of these results are doubtful; see the notes after them.", "structure": {"cell": {"a": 6.424, "c": 12.797}, "sites": [["Hf", "8d", 0.2403, 0.25, 0.125], ["Ru", "4a", 0, 0, 0], ["Pd", "4b", 0, 0, 0.5], ["Bi", "8d", 0.7517, 0.25, 0.125]], "relaxed_in": "r²SCAN", "starting_structure": "a calculated one from the Open Quantum Materials Database"}, "values": {"host_band_gap_eV": 0.55, "stable_charges": [1, 0], "further_charges_may_be_stable": true, "transition_levels": [{"charges": "+1/0", "above_valence_band_eV": 0.55, "below_conduction_band_eV": 0.0, "kind": "shallow donor"}], "formation_energy_with_fermi_level_at_valence_band_top_eV": {"+1": 0.39, "0": 0.93}, "formation_energy_with_fermi_level_in_mid_gap_eV": 0.66, "growth_for_these_energies": {"favours_the_defect": "most", "chemical_potentials_from_elements_at_0_K_eV": {"Te": -1.23, "Bi": 0.0}, "in_equilibrium_with": ["the phases into which the crystal would decompose, in its place", "elemental Bi", "solid Hf₈Bi₉ (structure by analogy)", "solid HfTe₂ from the Materials Project"]}}, "ground_state": {"method": "r²SCAN", "program": "our DFT code", "energy_above_hull_meV_per_atom": 31, "magnetic_order": "none"}, "notes_on_the_results": {"notes": ["Charges from +1 to −1 were calculated, in a supercell of 60 atoms whose images lie 12.0 Å apart. There, at one mean-value k-point, away from Γ, VASP relaxed ten defect structures with PBEsol, and then, with r²SCAN, the best at each charge that the defect held. A relaxation stops, often at its first step in the second functional, once it is predicted to gain under 4 meV more in the first or 8 meV in the second, and that gain is counted. One that runs out of steps may have up to 50 meV left. The size correction (after Kumagai and Oba) uses a static permittivity of 25 to 26 by axis, from our DFT code's perturbation theory with r²SCAN. That functional gives this crystal a direct gap of only 0.34 eV, so the permittivity is a rough one, from a coarse k-mesh that avoids the points of high symmetry.", "Aligned by the mean electrostatic potential, HSE06's valence-band top lies 0.13 eV below r²SCAN's, and its conduction-band bottom 0.09 eV above r²SCAN's, whose gap is 0.33 eV with the supercell's settings. These values leave out spin–orbit coupling, which widens the ground state's gap by 0.03 eV. Unless it is said below, a deep level stays put while those edges move, so its depth changes by that edge's shift.", "The level (+1/0) is shallow: no deeper state of its electron was found by a search that began in PBEsol, and a hydrogen-like model with a calculated band mass of 0.17 free-electron masses binds it by under 0.01 eV.", "At a charge of +1, it has 2 Ru at 2.68 Å, 2 Pd at 2.74 Å and 6 Hf at 3.12 to 3.32 Å, where Bi had 2 Ru at 2.77 Å, 2 Pd at 2.78 Å and 6 Hf at 3.14 to 3.29 Å.", "These energies put the crystal 31 meV per atom above its competing phases of other formulas, so it is taken as level with them, which narrows the chemical potentials' range or fixes them.", "This method can miss carriers that trap themselves on low-spin Co in its oxides, so it may miss one on Pd and Ru here, and a shallow level may in truth be deep. At a charge of −1 the extra electrons spread widely from each of the search's usual starting structures that settled in PBEsol, whose conduction band lies too low. So four distorted starting structures were relaxed again at a k-point where that band lies 0.34 eV higher. None gave a settled structure with those electrons localised in the gap. A DX centre isn't ruled out."], "on_the_method": {"known_error": "Twenty donors' levels were 0.15 eV from measured ones on average, but the seven deeper than 0.1 eV were 0.4 off and the worst 1.4; formation energies were 0.5 eV off for Schottky and Frenkel pairs, nearly all in halides, and a like calculation of neutral oxygen vacancies was 0.8 eV off."}}, "run_times": {"this_property": ["Our DFT code, r²SCAN single point (12 atoms, 32 k-points): 10 s on 4 vCPUs (AMD EPYC).", "Our DFT code, HSE06 single point with band energies (12 atoms, 75 k-points, bands at 2 k-points): 2.3 min on 16 vCPUs (AMD EPYC).", "Our DFT code, r²SCAN single point with band energies (12 atoms, 75 k-points, bands at 4 k-points): 17 s on 4 vCPUs (AMD EPYC).", "Our DFT code, r²SCAN DFPT permittivity and Born charges with their ground state (12 atoms, 32 k-points): 19 min on 4 vCPUs (AMD EPYC).", "Our DFT code, r²SCAN DFPT Γ-point phonons with their ground state (12 atoms, 32 k-points): 15 min on 16 vCPUs (AMD EPYC).", "pydefect, finite-size charge corrections, 9 runs: 2 s each on 4 vCPUs, summing to 18 s.", "Its runs, timed or not, include those on the perfect crystal, and any on an element, but not those behind its hull of competing phases."]}}